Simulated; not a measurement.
{"formula": "Mg3Rh4Sn", "space_group": "R-3m", "property": "plasma frequency and Fermi velocity", "method": {"name": "r²SCAN", "program": "The DFT code and BoltzTraP2 26.3.1", "known_error": "In our tests on 28 metals, its plasma frequencies missed the measured ones by 13% in the median and were mostly too high, most of all in the magnets Fe and FeSn, at 1.7 and 2.6 times the measured."}, "notes": ["BoltzTraP2 interpolated the bands from 169 irreducible k-points. The sums over the Fermi surface are at 300 K, without spin–orbit coupling. The plasma frequency is Drude's, unscreened. All electrons are taken to have one mean free path λ, which isn't calculated. Correlations that make electrons heavier are left out."], "structure": {"cell": {"a": 4.41, "c": 21.577}, "sites": [["Mg", "3a", 0, 0, 0], ["Mg", "6c", 0, 0, 0.2531], ["Rh", "6c", 0, 0, 0.1263], ["Rh", "6c", 0, 0, 0.3763], ["Sn", "3b", 0, 0, 0.5]], "relaxed_in": "r²SCAN", "starting_structure": "a calculated one from the Alexandria database"}, "values": {"plasma_frequency_eV": 5.4, "rms_fermi_velocity_1e5_m_per_s": 7.43, "resistivity_times_mean_free_path_1e-16_ohm_m2": 12.9, "lowest_plasma_frequency_eV": 5.17, "highest_plasma_frequency_eV": 5.52, "resistivity_times_mean_free_path_along_best_axis_1e-16_ohm_m2": 12.4, "resistivity_times_mean_free_path_along_worst_axis_1e-16_ohm_m2": 13.9}, "ground_state": {"method": "r²SCAN", "program": "dft", "energy_above_hull_meV_per_atom": 0, "magnetic_order": "none"}, "notes_on_the_results": {"notes": ["The plasma frequency is 5.52 eV in the ab plane and 5.17 along c, with a root mean square of 5.40. On their own k-mesh, these sums have 0.31 states per eV and atom at the Fermi level.", "The resistivity times λ is 12.4 × 10⁻¹⁶ Ω m² in the ab plane and 13.9 along c, with a harmonic mean of 12.9."]}, "run_times": {"this_property": ["r²SCAN single point with band energies, 2 runs (8 atoms, 392 k-points): 14 s (bands at 88 k-points) and 24 s (bands at 169 k-points) on 4 vCPUs (AMD EPYC).", "r²SCAN single point with band energies (8 atoms, 392 k-points, bands at 320 k-points): 8 s on 16 vCPUs (AMD EPYC).", "BoltzTraP2, band interpolation and Boltzmann transport, 2 runs (8 atoms, 5 bands): 6 s (88 irreducible k-points) and 7 s (169 irreducible k-points) on 4 vCPUs (AMD EPYC).", "Together these used 5.5 vCPU-minutes."]}}